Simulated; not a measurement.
{"formula": "La2RuZn", "space_group": "P2_1/m", "property": "core-level shift in X-ray photoemission", "of": {"line": "Zn 2p", "reference": "zinc, in space group 194"}, "method": {"name": "r²SCAN without spin–orbit coupling, with a core electron lifted to the Fermi level on one atom in a supercell of 64 atoms, and the valence electrons relaxed (ΔSCF). Our own script subtracts the reference crystal's result", "program": "VASP 6.6.1", "known_error": "In our tests on 43 lines of metals it missed the measured shifts by 0.3 eV on average, and Pd's and Pt's in intermetallics were about 0.6 too high."}, "notes": ["A positive shift is a higher binding energy than the reference's. The initial-state part is from the level's depth in the ground state, and the screening part is positive where the hole is screened less well than in the reference. Satellites, vibrations and surfaces are left out.", "The level's depth is from the crystal's own cell, and the screening part from two runs of the supercell with the same settings, with the hole and without. There the hole's atom is a species of its own, and the others may have softer PAW files.", "The reference was calculated at its measured structure."], "structure": {"cell": {"a": 6.233, "b": 4.042, "c": 8.605, "beta": 110.4}, "sites": [["La", "2e", 0.1842, 0.25, 0.4071], ["La", "2e", 0.7288, 0.25, 0.9524], ["Ru", "2e", 0.1105, 0.25, 0.7784], ["Zn", "2e", 0.6472, 0.25, 0.284]], "relaxed_in": "r²SCAN", "starting_structure": "a calculated one from the Open Quantum Materials Database"}, "values": {"binding_energy_from_the_fermi_level_eV": 1021.16, "binding_energy_shift_eV": -0.64, "initial_state_part_eV": -0.4, "screening_part_eV": -0.25, "counted_from": "the Fermi level", "reference_counted_from": "the Fermi level"}, "ground_state": {"method": "r²SCAN", "program": "our DFT code", "energy_above_hull_meV_per_atom": 68, "magnetic_order": "none"}, "run_times": {"this_property": ["VASP, r²SCAN ground state with its core levels, 2 runs: 24 s (2 atoms, 8,750 k-points) and 27 min (8 atoms, 420 k-points) on 16 vCPUs.", "VASP, r²SCAN ΔSCF core-level binding energy from a ground state and a core-hole run, 2 runs: 4.3 min (36 atoms, 4×4×4 k-mesh) and 37 min (64 atoms, 18 k-points) on 16 vCPUs (AMD EPYC).", "Together these used 18 vCPU-hours.", "Its runs, timed or not, include those on its reference."]}}